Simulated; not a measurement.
{"formula": "KLiPa2Se5", "space_group": "I4/mcm", "property": "band gap", "method": {"name": "HSE06, without phonons or spin–orbit coupling", "program": "dft", "known_error": "We have no test on such magnets, and in our tests on four magnetic dioxides of actinides HSE06 missed the measured gap by 0.3 eV on average."}, "notes": ["HSE06 with spin–orbit coupling isn't set up here for magnets.", "Spin–orbit coupling, which is left out, splits a partly filled f shell, and may change this gap markedly.", "Coordinates of k are in the reciprocal axes of the conventional cell.", "The remaining notes are on the crystal's structure and ground state.", "Few compounds of Pa have been made, so a missing competing phase is likelier than usual.", "A partly filled 5f shell has several states in r²SCAN, and a calculation can end in one that is up to 0.1 eV per atom above the lowest, with another gap and another ranking of the magnetic orders.", "r²SCAN puts the filled 5f levels of protactinium too high and the empty ones too low, so the real gap may be much wider than r²SCAN's.", "r²SCAN+rVV10 can choose the wrong magnetic order, or give one to a crystal that really has none."], "caution": "Some of these results are doubtful; see the notes after them.", "structure": {"cell": {"a": 7.886, "c": 14.578}, "sites": [["K", "4a", 0, 0, 0.25], ["Li", "4b", 0, 0.5, 0.25], ["Pa", "8h", 0.1566, 0.6566, 0], ["Se", "4c", 0, 0, 0], ["Se", "16l", 0.149, 0.649, 0.3738]], "relaxed_in": "r²SCAN+rVV10", "starting_structure": "a calculated one from the Alexandria database"}, "values": {"band_gap_eV": 0.75, "gap_type": "direct", "valence_top_at": "zone-boundary point k = (0, 0, 1)", "conduction_bottom_at": "zone-boundary point k = (0, 0, 1)", "least_direct_gap_eV": 0.75, "band_gap_with_spin_orbit_eV": null}, "ground_state": {"method": "r²SCAN+rVV10", "program": "dft", "energy_above_hull_meV_per_atom": 0, "band_gap_eV": 0.06, "band_gap_with_spin_orbit_eV": 0.0, "magnetic_order": "ferromagnetic", "kind_of_order_is_decided_in_this_method": false}, "notes_on_the_results": {"notes": ["Both edges belong to the majority spin.", "The valence bands are as high at Γ, to within 0.01 eV.", "HSE06's state is the lower of two that were found with the d or f orbitals filled differently, by 3 meV per atom.", "The remaining notes are on the crystal's structure and ground state.", "The ground state's moments on protactinium are the spins alone, without the orbital moments that spin–orbit coupling brings. The real moments on protactinium, and their order, may be quite different, or they may vanish.", "The magnetic order is undecided, since the lowest states are too close to rank with confidence."]}, "run_times": {"this_property": ["HSE06 single point with band energies, 3 runs (18 atoms, 16 k-points, spin-polarised): from 7.8 min (bands at 4 k-points) to 12 min (bands at 7 k-points) on 16 vCPUs (Intel Xeon), summing to 30 min.", "PBEsol+U single point, 2 runs (18 atoms, 9 k-points, spin-polarised): 29 to 34 s each on 4 vCPUs (Intel Xeon).", "PBEsol+U search for the lowest filling of the orbitals (18 atoms, 9 k-points, spin-polarised, light settings): 2.1 min on 4 vCPUs (Intel Xeon).", "Together these used 8.2 vCPU-hours."]}}